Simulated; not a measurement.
{"formula": "PbO2", "space_group": "P2_1/m", "property": "electric field gradients and quadrupole couplings", "method": {"name": "r²SCAN+rVV10", "program": "dft", "known_error": "In our tests on 74 crystals, none a known magnet or with a U, 83 quadrupole couplings lay typically 10% from the measured ones, but small ones can be far off, and in four salts with nearly degenerate d orbitals Fe's Mössbauer splittings were mostly 1.6 to 3 times too large."}, "notes": ["The gradients are for atoms at rest. Vzz is the tensor's principal value of largest size. A coupling is the size of eQVzz/h, for the isotope's tabulated quadrupole moment Q (Stone, IAEA, INDC(NDS)-0833, 2021). A site's number counts its element's sites in the structure's order.", "Spin–orbit coupling is left out, which can move the gradients at and beside Pb. In our tests it moved some heavy elements' by next to nothing, and Bi's in Bi₂Se₃ by over half.", "We haven't compared a gradient at Pb1, Pb2 and Pb3 with measurement, so the known error doesn't cover it.", "The gradients are those of the magnetic state, whose order, uneven filling of the orbitals or slight distortion can give a site a gradient or an asymmetry that the structure's symmetry forbids. Where it makes a site's atoms differ, the largest is given. An NQR line leaves out the hyperfine field of that order, which would split it.", "The remaining notes are on the crystal's structure and ground state.", "Where the moments lie on non-metals, the gap in r²SCAN+rVV10 can be far narrower than a hybrid functional's.", "r²SCAN+rVV10 can choose the wrong magnetic order, or give one to a crystal that really has none."], "structure": {"cell": {"a": 7.422, "b": 5.659, "c": 7.804, "beta": 112.05}, "sites": [["Pb", "2e", 0.1328, 0.25, 0.0331], ["Pb", "2e", 0.6525, 0.25, 0.15], ["Pb", "2e", 0.6878, 0.25, 0.6828], ["O", "2e", 0.066, 0.25, 0.5204], ["O", "2e", 0.2319, 0.25, 0.631], ["O", "4f", 0.0443, 0.5117, 0.1909], ["O", "4f", 0.3738, 0.0005, 0.0993]], "relaxed_in": "r²SCAN+rVV10", "starting_structure": "a calculated one from the Alexandria database"}, "values": {"sites": {"Pb1": {"Vzz_1e21_V_per_m2": -18.7, "asymmetry": 0.72}, "Pb2": {"Vzz_1e21_V_per_m2": -19.8, "asymmetry": 0.07}, "Pb3": {"Vzz_1e21_V_per_m2": -33.1, "asymmetry": 0.2}, "O1": {"Vzz_1e21_V_per_m2": 14.3, "asymmetry": 0.03, "Vzz_axis": "towards a neighbouring O", "isotope": "17O", "quadrupole_coupling_size_MHz": 8.85, "highest_NQR_line_MHz": 2.66}, "O2": {"Vzz_1e21_V_per_m2": 15.1, "asymmetry": 0.04, "Vzz_axis": "towards a neighbouring O", "isotope": "17O", "quadrupole_coupling_size_MHz": 9.37, "highest_NQR_line_MHz": 2.81}, "O3": {"Vzz_1e21_V_per_m2": -5.8, "asymmetry": 0.61, "Vzz_axis": "at 69° to its shortest bond (to Pb)", "isotope": "17O", "quadrupole_coupling_size_MHz": 3.59, "highest_NQR_line_MHz": 1.01}, "O4": {"Vzz_1e21_V_per_m2": 4.4, "asymmetry": 0.24, "Vzz_axis": "towards a neighbouring Pb", "isotope": "17O", "quadrupole_coupling_size_MHz": 2.72, "highest_NQR_line_MHz": 0.807}}}, "ground_state": {"method": "r²SCAN+rVV10", "program": "dft", "energy_above_hull_meV_per_atom": 147, "magnetic_order": "antiferromagnetic"}, "notes_on_the_results": {"notes": ["By Löwdin's projections, O1's p orbital along the axis of Vzz holds 1.17 electrons, and the two across it 1.47 each on average; O2's p orbital along the axis of Vzz holds 1.17 electrons, and the two across it 1.52 each on average; O3's p orbital along the axis of Vzz holds 1.76 electrons, and the two across it 1.59 each on average. These counts move charge from anions to cations, so they compare only between sites with like neighbours, and to about 0.03 electron. In our tests such counts followed large changes of a gradient, but not always those of about 10%.", "The remaining notes are on the crystal's structure and ground state.", "The crystal lies 147 meV per atom above another structure of this formula, a measured one (COD 9009091) in space group Pbcn."]}, "run_times": {"this_property": ["r²SCAN+rVV10 single point with electric field gradients (18 atoms, 144 k-points, spin-polarised): 87 s on 16 vCPUs (Intel Xeon).", "r²SCAN+rVV10 single point (18 atoms, 144 k-points, spin-polarised): 84 s on 16 vCPUs (Intel Xeon).", "Together these used 46 vCPU-minutes."]}}